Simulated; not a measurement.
{"formula": "Y2Pd4InGa3", "space_group": "P-4m2", "property": "plasma frequency and Fermi velocity", "method": {"name": "r²SCAN", "program": "The DFT code and BoltzTraP2 26.3.1", "known_error": "In our tests on 28 metals, its plasma frequencies missed the measured ones by 13% in the median and were mostly too high, most of all in the magnets Fe and FeSn, at 1.7 and 2.6 times the measured."}, "notes": ["BoltzTraP2 interpolated the bands from 693 irreducible k-points. The sums over the Fermi surface are at 300 K, without spin–orbit coupling. The plasma frequency is Drude's, unscreened. All electrons are taken to have one mean free path λ, which isn't calculated. Correlations that make electrons heavier are left out."], "values": {"plasma_frequency_eV": 4.78, "rms_fermi_velocity_1e5_m_per_s": 5.58, "resistivity_times_mean_free_path_1e-16_ohm_m2": 12.7, "lowest_plasma_frequency_eV": 3.95, "highest_plasma_frequency_eV": 5.15, "resistivity_times_mean_free_path_along_best_axis_1e-16_ohm_m2": 10.7, "resistivity_times_mean_free_path_along_worst_axis_1e-16_ohm_m2": 19.9}, "structure": {"cell": {"a": 4.091, "c": 11.316}, "sites": [["Y", "2g", 0, 0.5, 0.2466], ["Pd", "1a", 0, 0, 0], ["Pd", "1b", 0.5, 0.5, 0], ["Pd", "2g", 0, 0.5, 0.6548], ["In", "1c", 0.5, 0.5, 0.5], ["Ga", "1d", 0, 0, 0.5], ["Ga", "2g", 0, 0.5, 0.871]], "relaxed_in": "r²SCAN", "starting_structure": "a calculated one from the Alexandria database"}, "ground_state": {"method": "r²SCAN", "program": "dft", "energy_above_hull_meV_per_atom": 34, "magnetic_order": "none"}, "notes_on_the_results": {"notes": ["The plasma frequency is 5.15 eV in the ab plane and 3.95 along c, with a root mean square of 4.78. On their own k-mesh, these sums have 0.53 states per eV and atom at the Fermi level.", "The resistivity times λ is 10.7 × 10⁻¹⁶ Ω m² in the ab plane and 19.9 along c, with a harmonic mean of 12.7."]}, "run_times": {"this_property": ["r²SCAN single point with band energies (10 atoms, 256 k-points, bands at 50 k-points): 31 s on 4 vCPUs (AMD EPYC).", "r²SCAN single point with band energies, 6 runs (10 atoms, 256 k-points): from 19 s (bands at 115 k-points) to 36 s (bands at 693 k-points) on 16 vCPUs (AMD EPYC), summing to 2.8 min.", "BoltzTraP2, band interpolation and Boltzmann transport, 4 runs (10 atoms, 9 bands): from 5 s (50 irreducible k-points) to 9 s (693 irreducible k-points) on 4 vCPUs (AMD EPYC), summing to 25 s.", "Together these used 48 vCPU-minutes."]}}